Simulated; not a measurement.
{"what": "The passage of one Pt atom through monolayer 1T-SnS₂ with one S vacancy in the upper face.", "series": ["Metals through monolayer 1T-SnS₂ with one S vacancy in the upper face (the metal changes)", "Pt through openings in monolayer 1T-SnS₂ (the opening changes)", "Pt through sheets with one chalcogen vacancy in the upper face (the sheet changes)"], "method": "Plane-wave PAW DFT in our DFT code, with a smooth cutoff about 570 eV, Gaussian smearing of 0.01 eV, a dipole correction and a search for lower electronic states at each minimum and top. Structures, and every value that names no other method, are from r²SCAN+rVV10 on Γ alone, at its own lattice constant. The values of HSE06+rVV10, rev-vdW-DF2, RPBE are single points at those structures, and not their own minima or saddles. HSE06's rVV10 has our DFT code's own fitted damping. RPBE has no dispersion. Each value under energies includes the change that r²SCAN+rVV10 gave on a Γ-centred 3×3 k-mesh. The periodic cell is neutral, with one guest, and the sheet free-standing, with no substrate, metal film or field. Energies are static, with no zero-point or thermal terms, and with collinear spin and no spin–orbit coupling.", "search": "The learned potential PET-MAD-S 1.6 proposed the structures: it dropped the atom on up to ten spots of each face (or of one, where they're alike) and put it at 16 random places in the sheet, all within 2.7 Å of the defect's middle, and relaxed 14 ways through, of which 2 had their minima relaxed in DFT. The minima and tops given here were then relaxed in r²SCAN+rVV10, with every atom free and the cell fixed, the tops by a climbing elastic band. The atom was also dropped into the widest channel in r²SCAN+rVV10 itself. The path is the lowest over all those hops, which may be joined through copies by symmetry. Hops that looked far lower than the highest weren't climbed. No path was tried on which the atom stays behind in place of one of the sheet's, so a lower route may exist.", "lab_check": "The barriers are unchecked, as we found no measured one for a metal's passage through a known opening. Against related measurements, mostly on supported sheets or bulk crystals, r²SCAN+rVV10 missed two of our marks. Taking a top under the free atom's energy plus 0.3 eV as passable, it gave 4 of 5 reported outcomes (3 of them inferred with DFT's help), but not the only one that was blocked, Au at bilayer silica. For K on graphene it gave a binding 46% (0.46 eV) stronger, and a height just over 7% lower, than those on graphite, against marks of 25% and 7%. It met our marks on 6 bond lengths in graphene's holes (1.2% off on average; 4 are EXAFS fits of N-doped carbon powders) and on adatoms' sites and magnetism (5 of 6 right, but not Co's site).", "known_errors": "The search can miss a lower path or minimum. A second one, with other random starts and twice the effort, moved 5 of 58 random cases' barriers by over 0.1 eV: one down by 0.4 eV (53%), and four up by 8 to 14%. Another learned potential led DFT to a barrier over 0.1 eV lower in 2 of 27 (by 4 to 5%), and to such a deeper minimum in 1 of 28 (by 7% of its binding). Cells about twice as large moved 10 barriers by 0.05 eV on average (1.5% of their mean, but 45% of the smallest), and their binding energies by up to 7%, though the cases that depend most on the k-mesh weren't among them. In 4 cases VASP, on the same structures, differed by up to 0.02 eV in the barrier (at most 8%) and up to 0.13 eV in the binding energy (29% of that one).", "definitions": "A minimum counts if the guest has pulled none of the sheet's atoms from its place and lies within 3.5 Å of the defect's axis, or else only where no other was found. A landing is the lowest such one that an atom dropped from that side relaxed into, which can lie within the sheet, or at which the proposed paths stopped at over 2.0 Å from the middle on that side, if the way from there has the same top. A barrier is the path's top over that landing, so it leaves out the energy to get away again afterwards. The binding energy is the free atom's and the empty sheet's, less that of the deepest minimum that counts, which needn't lie on the path. A height is over the sheet's middle plane, as that lies about the atom. The solid metal is fcc Pt. An atom is out of its place if it has lost over half of its bonds or, except at a landing, if the guest has taken its site. Such exchanges weren't searched for, and can lie much deeper.", "empty_sheet": {"cell": "Sn16S31", "unstrained_lattice_constant_A": 3.655, "faces_are_alike": false, "widest_straight_channel_radius_to_the_nuclei_A": 1.97, "cell_moment_muB": {"r²SCAN+rVV10": 0.0, "HSE06+rVV10": 0.0, "rev-vdW-DF2": 0.0, "RPBE": 0.0}, "highest_filled_and_lowest_empty_level_from_the_upper_vacuum_eV": {"r²SCAN+rVV10": [-6.21, -5.1], "HSE06+rVV10": [-6.47, -4.92]}, "about": "This is the lowest form that was found from starts near the plain cut. One whose atoms have hopped to other sites could be lower.", "largest_move_as_the_opening_relaxed_A": 0.54}, "free_atom_moment_muB": {"r²SCAN+rVV10": 2.0, "HSE06+rVV10": 2.0, "rev-vdW-DF2": 2.0, "RPBE": 2.0}, "outcome": "On the way from below the atom meets a trap, out of which it has to climb about 2.2 eV in r²SCAN+rVV10, more than the barrier from that side.", "energies": {"barrier_from_above_eV": {"r²SCAN+rVV10": 1.8, "HSE06+rVV10": 1.59, "rev-vdW-DF2": 1.72, "RPBE": 1.87}, "barrier_from_below_eV": {"r²SCAN+rVV10": 1.36, "HSE06+rVV10": 1.13, "rev-vdW-DF2": 1.66, "RPBE": 1.69}, "binding_energy_eV": {"r²SCAN+rVV10": 6.6, "HSE06+rVV10": 6.42, "rev-vdW-DF2": 6.31, "RPBE": 5.22}, "top_over_the_free_atom_eV": {"r²SCAN+rVV10": -4.44, "HSE06+rVV10": -4.22, "rev-vdW-DF2": -4.08, "RPBE": -2.99}, "top_over_the_deepest_minimum_eV": {"r²SCAN+rVV10": 2.17, "HSE06+rVV10": 2.2, "rev-vdW-DF2": 2.22, "RPBE": 2.23}, "deepest_minimum_over_the_solid_metal_eV": {"r²SCAN+rVV10": -0.49}, "top_over_the_solid_metal_eV": {"r²SCAN+rVV10": 1.67}, "deepest_minimum_over_an_adatom_on_the_perfect_sheet_eV": {"r²SCAN+rVV10": -1.64, "HSE06+rVV10": -1.77, "rev-vdW-DF2": -1.33, "RPBE": -1.3}, "top_over_an_adatom_on_the_perfect_sheet_eV": {"r²SCAN+rVV10": 0.53, "HSE06+rVV10": 0.42, "rev-vdW-DF2": 0.89, "RPBE": 0.93}}, "rates": {"about": "log₁₀ of the passages a second of an atom at the upper landing, by Arrhenius's law with an assumed, and not calculated, attempt frequency of 10¹³ per second. It leaves out getting away on the far side, and the atom's leaving by easier ways.", "at_100_C": {"r²SCAN+rVV10": -11.3, "HSE06+rVV10": -8.5, "rev-vdW-DF2": -10.2, "RPBE": -12.3, "spread_in_decades": 3.8}, "at_400_C": {"r²SCAN+rVV10": -0.5, "HSE06+rVV10": 1.1, "rev-vdW-DF2": 0.1, "RPBE": -1.0, "spread_in_decades": 2.1}}, "landing_from_above": {"height_A": 1.5, "nearest_neighbours_A": {"Sn": [2.59, 2.59, 2.59]}, "guest_hirshfeld_moment_muB": 0.0, "guest_bader_charge_e": -0.65, "largest_move_of_a_sheet_atom_A": 0.59, "cell_moment_muB": {"r²SCAN+rVV10": 0.0, "HSE06+rVV10": 0.0, "rev-vdW-DF2": 0.0, "RPBE": 0.0}, "highest_filled_and_lowest_empty_level_from_the_upper_vacuum_eV": {"r²SCAN+rVV10": [-7.03, -4.94], "HSE06+rVV10": [-7.31, -4.76]}}, "landing_from_below": {"nearest_neighbours_A": {"S": [2.27, 2.27, 2.32], "Sn": [2.6]}, "guest_hirshfeld_moment_muB": 0.0, "guest_bader_charge_e": -0.04, "sheet_bonds_opened": ["S–Sn from 2.64 to 3.84 Å"], "largest_move_of_a_sheet_atom_A": 0.63, "cell_moment_muB": {"r²SCAN+rVV10": 0.0, "HSE06+rVV10": 0.0, "rev-vdW-DF2": 0.0, "RPBE": 0.0}, "highest_filled_and_lowest_empty_level_from_the_upper_vacuum_eV": {"r²SCAN+rVV10": [-5.91, -4.93], "HSE06+rVV10": [-6.12, -4.77]}}, "deepest_minimum": {"height_A": -0.65, "nearest_neighbours_A": {"S": [2.48, 2.48, 2.48], "Sn": [2.52, 2.52, 2.52]}, "guest_hirshfeld_moment_muB": 0.0, "guest_bader_charge_e": -0.34, "sheet_bonds_opened": ["S–Sn from 2.44 to 3.04 Å", "S–Sn from 2.55 to 3.05 Å", "S–Sn from 2.55 to 3.05 Å", "S–Sn from 2.44 to 3.06 Å"], "largest_move_of_a_sheet_atom_A": 0.68, "cell_moment_muB": {"r²SCAN+rVV10": 0.0, "HSE06+rVV10": 0.0, "rev-vdW-DF2": 0.0, "RPBE": 0.0}, "highest_filled_and_lowest_empty_level_from_the_upper_vacuum_eV": {"r²SCAN+rVV10": [-6.29, -4.82], "HSE06+rVV10": [-6.6, -4.65]}}, "top_of_the_path": {"height_A": 0.49, "nearest_neighbours_A": {"Sn": [2.48, 2.51, 2.51]}, "guest_hirshfeld_moment_muB": 0.0, "guest_bader_charge_e": -0.58, "largest_move_of_a_sheet_atom_A": 0.41, "cell_moment_muB": {"r²SCAN+rVV10": 0.0, "HSE06+rVV10": 0.0, "rev-vdW-DF2": 0.0, "RPBE": 0.0}, "highest_filled_and_lowest_empty_level_from_the_upper_vacuum_eV": {"r²SCAN+rVV10": [-6.15, -5.01], "HSE06+rVV10": [-6.49, -4.84]}, "energy_of_bending_the_sheet_alone_eV": 0.81}, "path": {"about": "From above to below, in r²SCAN+rVV10, without the finer mesh. Energies count from the landing from above, and the images' include the smearing's entropy.", "steps": [{"minimum_eV": 0.0, "height_A": 1.5, "nearest_neighbours_A": {"Sn": [2.59, 2.59, 2.59]}}, {"hop": "climbed", "top_eV": 1.84, "images_height_A": [1.5, 1.38, 0.49, -0.25, -0.63, -0.65], "images_eV": [0.0, 0.41, 1.84, 0.58, -0.22, -0.34], "images_cell_moment_muB": [0, 0, 0, 0, 0, 0]}, {"minimum_eV": -0.34, "height_A": -0.65, "nearest_neighbours_A": {"S": [2.48, 2.48, 2.48], "Sn": [2.52, 2.52, 2.52]}}, {"hop": "climbed", "top_eV": 1.07, "images_height_A": [-0.65, -0.69, -0.74, -1.03, -1.92, -2.15, -2.09], "images_eV": [-0.34, 0.16, 0.83, 0.77, 0.52, 1.07, 0.95], "images_cell_moment_muB": [0, 0, 0, 0, 0, 0, 0], "its_dips_relaxed": [{"minimum_eV": 0.51, "nearest_neighbours_A": {"S": [2.26, 2.27, 2.32], "Sn": [2.6]}}]}, {"minimum_eV": 0.95, "height_A": -2.09, "nearest_neighbours_A": {"S": [2.3, 2.3, 2.4, 2.41], "Sn": [2.69]}}, {"hop": "climbed", "top_eV": 1.07, "images_height_A": [-2.09, -2.15, -2.1, -1.96, -1.92], "images_eV": [0.95, 1.07, 0.86, 0.58, 0.51], "images_cell_moment_muB": [0, 0, 0, 0, 0]}, {"minimum_eV": 0.51, "nearest_neighbours_A": {"S": [2.27, 2.27, 2.32], "Sn": [2.6]}}], "crosses_this_far_from_the_axis_A": 0.0, "higher_paths_tops_eV": [2.82]}, "structures": {"about": "Cartesian positions in Å, from r²SCAN+rVV10, of the guest and of 24 of the sheet's atoms about its way.", "cell": [[14.62, 0.0, 0.0], [-7.31, 12.662, 0.0], [0.0, 0.0, 17.0]], "empty": ["Sn -1.66 0.96 0.51", "S -1.89 -1.12 -1.50", "S -1.78 3.39 1.67", "S -3.45 1.99 -1.14", "Sn 1.84 -5.31 -0.04", "Sn -0.08 -2.30 -0.35", "S 1.70 -3.05 1.30", "S 0.00 -4.39 -1.63", "Sn 1.95 1.22 -0.35", "S 3.49 0.05 1.30", "S 1.73 -1.00 -1.58", "Sn -0.02 4.22 0.03", "S 1.86 3.09 1.40", "S 0.03 2.20 -1.50", "Sn 3.62 -2.09 -0.10", "S 3.64 -4.22 -1.51", "Sn 5.52 1.06 -0.05", "S 5.47 -1.04 -1.51", "Sn 3.67 4.26 -0.01", "S 3.81 2.20 -1.63", "S -3.83 -0.15 1.67", "Sn -1.86 -5.31 -0.01", "Sn -3.67 -2.10 0.03", "S -1.75 -3.16 1.40"], "landing_from_above": ["Pt 0.00 0.00 1.47", "Sn -1.81 1.05 -0.06", "S -1.86 -1.07 -1.53", "S -1.82 3.15 1.46", "S -3.65 2.11 -1.46", "Sn 1.83 -5.27 0.02", "Sn 0.00 -2.09 -0.06", "S 1.82 -3.15 1.46", "S 0.00 -4.22 -1.46", "Sn 1.81 1.05 -0.06", "S 3.64 0.00 1.46", "S 1.86 -1.07 -1.53", "Sn 0.00 4.21 0.00", "S 1.82 3.15 1.46", "S 0.00 2.14 -1.53", "Sn 3.65 -2.11 0.00", "S 3.66 -4.23 -1.45", "Sn 5.48 1.05 0.02", "S 5.49 -1.05 -1.45", "Sn 3.65 4.22 0.02", "S 3.65 2.11 -1.46", "S -3.64 0.00 1.46", "Sn -1.83 -5.27 0.02", "Sn -3.65 -2.11 0.00", "S -1.82 -3.15 1.46"], "landing_from_below": ["Pt -1.81 1.05 -1.54", "Sn -1.39 0.80 1.02", "S -1.91 -1.22 -1.58", "S -1.83 3.25 1.57", "S -3.82 2.20 -1.60", "Sn 1.83 -5.31 -0.02", "Sn -0.06 -2.27 -0.22", "S 1.74 -3.11 1.38", "S -0.01 -4.35 -1.56", "Sn 1.94 1.18 -0.22", "S 3.56 0.04 1.38", "S 1.75 -1.01 -1.53", "Sn 0.00 4.24 0.03", "S 1.86 3.15 1.46", "S 0.10 2.26 -1.58", "Sn 3.62 -2.09 -0.06", "S 3.63 -4.21 -1.48", "Sn 5.51 1.07 -0.02", "S 5.46 -1.04 -1.48", "Sn 3.67 4.26 0.01", "S 3.76 2.19 -1.55", "S -3.73 -0.04 1.57", "Sn -1.85 -5.31 0.01", "Sn -3.67 -2.12 0.03", "S -1.80 -3.18 1.45"], "deepest_minimum": ["Pt 0.00 0.00 -0.61", "Sn -2.03 1.17 0.31", "S -1.92 -1.11 -1.71", "S -1.82 3.28 1.56", "S -3.62 2.09 -1.36", "Sn 1.85 -5.31 0.02", "Sn 0.00 -2.34 0.31", "S 1.93 -3.22 1.56", "S 0.00 -4.18 -1.36", "Sn 2.03 1.17 0.32", "S 3.75 -0.06 1.56", "S 1.92 -1.11 -1.71", "Sn 0.00 4.16 -0.13", "S 1.82 3.28 1.56", "S 0.00 2.22 -1.71", "Sn 3.60 -2.08 -0.13", "S 3.62 -4.25 -1.51", "Sn 5.52 1.05 0.02", "S 5.49 -1.01 -1.50", "Sn 3.67 4.26 0.02", "S 3.61 2.09 -1.36", "S -3.75 -0.06 1.56", "Sn -1.85 -5.31 0.02", "Sn -3.60 -2.08 -0.13", "S -1.93 -3.22 1.56"], "top_of_the_path": ["Pt 0.19 -0.11 0.45", "Sn -1.94 1.12 0.77", "S -1.99 -1.29 -1.61", "S -1.78 3.41 1.72", "S -3.42 1.97 -1.10", "Sn 1.86 -5.32 -0.03", "Sn -0.20 -2.45 -0.35", "S 1.71 -3.17 1.32", "S 0.02 -4.48 -1.65", "Sn 2.03 1.40 -0.35", "S 3.60 0.10 1.32", "S 1.74 -1.00 -1.46", "Sn 0.02 4.26 -0.05", "S 1.90 3.20 1.40", "S 0.12 2.37 -1.61", "Sn 3.58 -2.07 -0.05", "S 3.65 -4.22 -1.49", "Sn 5.54 1.05 -0.03", "S 5.47 -1.05 -1.49", "Sn 3.70 4.30 -0.04", "S 3.89 2.23 -1.66", "S -3.84 -0.16 1.72", "Sn -1.87 -5.35 -0.04", "Sn -3.67 -2.15 -0.05", "S -1.82 -3.25 1.40"]}, "run_times": ["relaxation with r²SCAN+rVV10 in our DFT code (3 atoms): 7 s on 8 vCPUs (AMD EPYC).", "starting structures, relaxed by the learned potential PET-MAD-S 1.6 (47 atoms): 28 s on 4 vCPUs (AMD EPYC).", "r²SCAN+rVV10 relaxations in our DFT code, with searches for lower electronic states, 31 runs (47 to 48 atoms): 24 to 365 s each on 16 vCPUs (AMD EPYC, Intel Xeon).", "a search for resting places and paths, by the learned potential PET-MAD-S 1.6 (48 atoms): 508 s on 8 vCPUs (AMD EPYC).", "r²SCAN+rVV10 climbing elastic band in our DFT code, with a search for lower electronic states at its top, 6 runs (48 atoms): 200 to 463 s each on 16 vCPUs (AMD EPYC).", "single points in our DFT code, with searches for lower electronic states, by r²SCAN+rVV10, rev-vdW-DF2, RPBE, 6 runs (1 to 48 atoms): 229 to 475 s each on 16 vCPUs (AMD EPYC, Intel Xeon).", "HSE06+rVV10 single point in our DFT code, started from r²SCAN+rVV10's, with searches for lower electronic states, 6 runs (1 to 48 atoms): 18 to 45 s each on one H200.", "single points in our DFT code, with searches for lower electronic states, by r²SCAN+rVV10 (47 atoms): 110 s on 16 vCPUs (Intel Xeon).", "r²SCAN+rVV10 relaxation of the solid metal in our DFT code (1 atoms): 10 s on 8 vCPUs (AMD EPYC)."]}